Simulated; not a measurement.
{"formula": "MgCd3Se4", "space_group": "P-43m", "property": "point defect", "of": {"defect": "In on Cd's site"}, "method": {"name": "HSE06 supercell at one k-point, with the atoms held where r²SCAN+rVV10 left them after a search in PBEsol, and corrected for its size", "program": "VASP 6.6.1, with our DFT code for the band gap and the permittivities, and pydefect 0.10.1 for the correction", "known_error": "Twenty donors' levels were 0.13 eV from measured ones on average, but the eight deeper than 0.1 eV were 0.3 off and the worst 1.2."}, "notes": ["Charges from +1 to −1 were calculated, in a supercell of 48 atoms whose images lie 10.5 Å apart. There, at one mean-value k-point, away from Γ, VASP relaxed nine defect structures with PBEsol, and then, with r²SCAN+rVV10, the best at each charge that the defect held. A relaxation stops, often at its first step in the second functional, once it is predicted to gain under 4 meV more in the first or 8 meV in the second, and that gain is counted. One that runs out of steps may have up to 50 meV left. The size correction (after Kumagai and Oba) uses a static permittivity of 8.8.", "Only the nearest neighbours are listed, so longer bonds may be left out.", "A shallow level's depth isn't the hybrid's own, since the model takes its mass and permittivity from the study in r²SCAN.", "The remaining notes are on the crystal's structure and ground state.", "The gap in r²SCAN+rVV10 is typically 20 to 30% too narrow, by our tests."], "structure": {"cell": {"a": 6.057}, "sites": [["Mg", "1a", 0, 0, 0], ["Cd", "3c", 0, 0.5, 0.5], ["Se", "4e", 0.2446, 0.2446, 0.2446]], "relaxed_in": "r²SCAN+rVV10", "starting_structure": "a calculated one from the Open Quantum Materials Database"}, "values": {"host_band_gap_eV": 2.04, "stable_charges": [1, 0], "transition_levels": [{"charges": "+1/0", "above_valence_band_eV": 2.01, "below_conduction_band_eV": 0.03, "kind": "shallow donor"}]}, "ground_state": {"method": "r²SCAN+rVV10", "program": "our DFT code", "energy_above_hull_meV_per_atom": 8, "magnetic_order": "none"}, "notes_on_the_results": {"notes": ["VASP then ran HSE06 on two of the defect's structures and on the perfect cell, with the atoms held. Those are the states that were stable in r²SCAN or might become so, and the hybrid hasn't tested any other charge. The valence-band top is the perfect cell's highest level, moved by r²SCAN's step from its k-point to the true top, and the gap of 2.0 eV is HSE06's by our DFT code.", "As the Fermi level rises through the gap, the defect's charge goes from +1 to 0. (+1/0) is shallow: no deeper state of its electron was found, and a hydrogen-like model with a calculated band mass of 0.15 free-electron masses binds it by roughly 0.025 eV. No negative state was found to be stable in the gap.", "Counting from the valence-band top, the study from r²SCAN+rVV10's energies, in the same gap, has (+1/0) shallow, about 0.025 eV from the conduction-band bottom by a hydrogen-like model.", "At a charge of +1, it has 4 Se at 2.59 Å, where Cd had 4 Se at 2.64 Å."]}, "run_times": {"this_property": ["Our DFT code, r²SCAN single point, 2 runs (8 atoms): 5 s (54 k-points) and 8 s (256 k-points) on 4 vCPUs.", "Our DFT code, r²SCAN single point with band energies, 3 runs (8 atoms): from 3 s (54 k-points, bands at 2 k-points) to 10 s (5×5×5 k-mesh, bands at 4 k-points) on 4 vCPUs, summing to 23 s.", "Our DFT code, HSE06 single point (8 atoms, 54 k-points): 14 s on 16 vCPUs (AMD EPYC).", "Our DFT code, r²SCAN DFPT Γ-point phonons, permittivity and Born charges with their ground state (8 atoms, 5×5×5 k-mesh, further k-points of its own for the field's response): 40 s on 16 vCPUs (AMD EPYC).", "pydefect, finite-size charge corrections, 14 runs: 2 to 3 s each on 4 vCPUs (AMD EPYC), summing to 36 s.", "Its runs, timed or not, include those on the perfect crystal, and the semilocal search for the defect's structures."]}}